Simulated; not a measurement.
{"formula": "YPt2Zn2", "space_group": "P2_1/m", "property": "plasma frequency and Fermi velocity", "method": {"name": "r²SCAN", "program": "The DFT code and BoltzTraP2 26.3.1", "known_error": "In our tests on 28 metals, its plasma frequencies missed the measured ones by 13% in the median and were mostly too high, most of all in the magnets Fe and FeSn, at 1.7 and 2.6 times the measured."}, "notes": ["BoltzTraP2 interpolated the bands from 2304 irreducible k-points. The sums over the Fermi surface are at 300 K, without spin–orbit coupling. The plasma frequency is Drude's, unscreened. All electrons are taken to have one mean free path λ, which isn't calculated. Correlations that make electrons heavier are left out."], "caution": "The crystal's structure or ground state is in some doubt; see the notes after the results.", "structure": {"cell": {"a": 5.036, "b": 4.467, "c": 8.36, "beta": 101.72}, "sites": [["Y", "2e", 0.1135, 0.25, 0.2919], ["Pt", "2e", 0.1202, 0.25, 0.93], ["Pt", "2e", 0.6675, 0.25, 0.4805], ["Zn", "2e", 0.2999, 0.25, 0.6676], ["Zn", "2e", 0.6313, 0.25, 0.9761]], "relaxed_in": "r²SCAN", "starting_structure": "a calculated one from the Alexandria database"}, "values": {"plasma_frequency_eV": 4.36, "rms_fermi_velocity_1e5_m_per_s": 5.78, "resistivity_times_mean_free_path_1e-16_ohm_m2": 16.0, "lowest_plasma_frequency_eV": 3.21, "highest_plasma_frequency_eV": 5.28, "resistivity_times_mean_free_path_along_best_axis_1e-16_ohm_m2": 11.6, "resistivity_times_mean_free_path_along_worst_axis_1e-16_ohm_m2": 26.5}, "ground_state": {"method": "r²SCAN", "program": "dft", "energy_above_hull_meV_per_atom": 60, "magnetic_order": "none"}, "notes_on_the_results": {"notes": ["The plasma frequency is 5.28 eV along b, 4.34 at 16° from a and 3.21 at 16° from the normal to the ab plane, with a root mean square of 4.36. On their own k-mesh, these sums have 0.40 states per eV and atom at the Fermi level.", "The resistivity times λ is 11.6 × 10⁻¹⁶ Ω m² along b, 15.8 at 19° from a and 26.5 at 19° from the normal to the ab plane, with a harmonic mean of 16.0.", "The remaining notes are on the crystal's structure and ground state.", "The crystal's relaxation moved far from the starting structure.", "Another structure of this formula, one from OQMD in space group I4/mmm, lies 41 meV per atom below the crystal."]}, "run_times": {"this_property": ["r²SCAN single point with band energies, 8 runs (10 atoms, 240 k-points): from 12 s (bands at 126 k-points) to 98 s (bands at 1,152 k-points) on 16 vCPUs, summing to 3.5 min.", "BoltzTraP2, band interpolation and Boltzmann transport, 4 runs (10 atoms, 6 bands): from 4 s (126 irreducible k-points) to 24 s (2,304 irreducible k-points) on 4 vCPUs (AMD EPYC), summing to 38 s.", "Together these used 59 vCPU-minutes."]}}